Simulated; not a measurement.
{"formula": "Li3Al(BO3)2", "space_group": "P-1", "property": "elastic stiffness", "method": {"name": "r²SCAN, from the stresses under strains of about 1% with the atoms relaxed, at 0 K", "program": "dft", "known_error": "In our tests of r²SCAN on semiconductors and insulators without moments, the bulk modulus was typically 6% from the measured one (167 crystals), and the shear modulus 4%, mostly too high (57)."}, "notes": ["The constants are the independent ones, in Voigt's notation, with x along a and y in the plane of a and b.", "The first three moduli are a polycrystal's, as Hill's means of Reuss's and Voigt's bounds, and they give the sound speeds and the Debye temperature. The hydrostatic bulk modulus is a single crystal's, in the limit of zero pressure. The minimum conductivity is Cahill's estimate of what vibrations alone would carry in the same solid fully disordered, at high temperature, and isn't the crystal's.", "An elastically stable crystal can still have unstable vibrations.", "The remaining notes are on the crystal's structure and ground state.", "The gap in r²SCAN is typically 20 to 30% too narrow, by our tests."], "caution": "Some of these results are doubtful; see the notes after them.", "values": {"bulk_modulus_GPa": 73.7, "shear_modulus_GPa": 43.2, "young_modulus_GPa": 108, "poisson_ratio": 0.25, "elastically_stable": true, "elastic_constants_GPa": {"C11": 202, "C12": 52.0, "C13": 61.3, "C22": 87.3, "C23": 63.4, "C33": 153, "C44": 49.3, "C55": 59.3, "C66": 50.3, "C14": -7.4, "C15": -4.5, "C16": -7.6, "C24": -29.4, "C25": 10.0, "C26": -12.4, "C34": -40.7, "C35": -2.3, "C36": 1.3, "C45": -6.7, "C46": -0.3, "C56": -16.1}, "density_g_per_cm3": 2.41, "hydrostatic_bulk_modulus_GPa": 58.9, "bulk_modulus_bounds_GPa": [58.9, 88.5], "shear_modulus_bounds_GPa": [36.8, 49.5], "universal_anisotropy_index": 2.2, "bulk_over_shear_modulus": 1.71, "young_moduli_along_x_y_z_GPa": [160, 48.8, 90.7], "linear_compressibilities_along_x_y_z_per_TPa": [1.22, 11.9, 3.91], "longitudinal_sound_speed_km_per_s": 7.38, "transverse_sound_speed_km_per_s": 4.23, "mean_sound_speed_km_per_s": 4.7, "debye_temperature_K": 661, "minimum_lattice_thermal_conductivity_W_per_m_K": 2.0}, "measured": ["Measured: density 2.388 g/cm³ (calculated from X-ray cell, X-ray diffraction)."], "structure": {"cell": {"a": 4.871, "b": 6.159, "c": 7.879, "alpha": 74.61, "beta": 89.29, "gamma": 89.49}, "sites": [["Li", "2i", 0.1682, 0.2626, 0.3892], ["Li", "2i", 0.1765, 0.9687, 0.7385], ["Li", "2i", 0.3192, 0.1037, 0.0716], ["Al", "2i", 0.3508, 0.4471, 0.7278], ["B", "2i", 0.1642, 0.6732, 0.0901], ["B", "2i", 0.3414, 0.8215, 0.4301], ["O", "2i", 0.1208, 0.3377, 0.8978], ["O", "2i", 0.2085, 0.9904, 0.3192], ["O", "2i", 0.2266, 0.7059, 0.592], ["O", "2i", 0.2924, 0.8366, 0.9681], ["O", "2i", 0.3103, 0.5139, 0.2167], ["O", "2i", 0.3882, 0.2419, 0.6045]], "relaxed_in": "r²SCAN", "starting_structure": "a measured one from the Crystallography Open Database"}, "ground_state": {"method": "r²SCAN", "program": "dft", "energy_above_hull_meV_per_atom": 16, "magnetic_order": "none"}, "notes_on_the_results": {"notes": ["The crystal is so anisotropic that its polycrystal's bulk modulus, and what follows from that, is only a rough guide.", "The remaining notes are on the crystal's structure and ground state.", "Learned potentials relaxed some other structures of this formula and put them higher, and DFT didn't calculate them, so one may still be lower."]}, "run_times": {"this_property": ["r²SCAN relaxation in a fixed cell for the elastic constants, 13 runs (24 atoms, 90 k-points): from 12 s (2 steps) to 24 s (6 steps) on 16 vCPUs (AMD EPYC), summing to 3.9 min."]}}